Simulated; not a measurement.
{"material": "amorphous C₄₈B₂₆N₂₆ at 2.574 g/cm³", "nominal_atomic_percent": {"B": 26.0, "C": 48.0, "N": 26.0}, "how_its_cells_were_made": "Learned potentials (NEPs) cooled 6 melts of about 100 atoms (starting temperature 4300 to 4700 K) at 10 to 40 K/ps, at the stated density. Of several coolings of each, the amorphous one of lowest energy was annealed by the learned potential PET-MAD. The amorphous ones were 3 from NEP89. VASP, in r²SCAN+rVV10 without spin, then relaxed each glass's atoms at 0 K. Springs hindered gas molecules from forming while it was hot. The density is an input. So fast a quench leaves far more dangling bonds than a real film has, and the composition may really crystallise or unmix.", "cell": "Number 2 of 3. One cell's values scatter about the glass's.", "atoms_in_the_cell": {"B": 26, "C": 48, "N": 26}, "structure": {"method": "A learned potential's quench, last relaxed in r²SCAN+rVV10 by our DFT code.", "cubic_cell_side_angstrom": 9.237, "positions_angstrom": {"B": [[5.01, 1.75, 8.37], [5.05, 2.37, 5.79], [3.57, 0.63, 6.71], [5.51, 4.07, 7.69], [1.89, 3.06, 6.38], [5.76, 5.14, 6.25], [3.96, 0.5, 4.41], [0.81, 0.57, 4.2], [0.51, 8.01, 3.51], [4.07, 1.15, 1.37], [3.37, 3.32, 2.81], [2.22, 4.96, 1.0], [1.42, 1.42, 6.43], [6.43, 7.46, 5.93], [2.39, 8.05, 5.22], [2.66, 1.9, 8.47], [7.72, 2.52, 2.07], [7.77, 8.97, 4.61], [5.72, 1.71, 3.26], [2.53, 5.11, 4.48], [4.67, 4.74, 2.96], [6.63, 6.59, 4.06], [4.42, 3.55, 0.55], [6.34, 0.93, 0.87], [7.26, 2.88, 8.9], [5.24, 6.83, 8.25]], "C": [[2.86, 4.37, 8.06], [1.17, 8.12, 6.32], [2.82, 7.84, 8.35], [8.53, 4.91, 5.42], [2.02, 0.02, 1.1], [8.33, 4.27, 6.64], [9.06, 6.28, 7.72], [2.33, 2.13, 2.7], [8.22, 0.68, 5.83], [6.49, 9.14, 7.77], [5.98, 6.66, 1.71], [8.69, 0.35, 8.32], [8.08, 2.73, 4.17], [9.04, 7.19, 8.86], [7.7, 0.73, 7.29], [3.38, 6.34, 6.45], [3.79, 7.87, 2.73], [0.05, 2.79, 3.23], [8.77, 0.92, 0.32], [5.13, 7.05, 0.69], [2.95, 8.27, 0.5], [8.52, 4.94, 7.83], [2.79, 0.81, 2.13], [9.17, 6.16, 5.27], [5.4, 6.19, 3.06], [1.66, 8.53, 7.71], [7.99, 2.88, 6.56], [3.08, 9.08, 3.2], [2.76, 5.13, 6.83], [0.75, 0.12, 0.62], [1.15, 2.01, 3.43], [3.98, 7.7, 1.29], [4.21, 6.94, 3.64], [8.26, 6.98, 0.68], [8.0, 6.19, 3.06], [8.66, 3.77, 2.11], [7.67, 1.73, 0.83], [8.19, 4.77, 3.06], [9.11, 4.16, 0.74], [0.46, 8.55, 8.62], [3.75, 7.12, 7.65], [3.25, 6.62, 4.93], [8.16, 2.1, 5.45], [8.14, 4.2, 4.3], [7.48, 6.66, 1.7], [0.24, 6.87, 6.43], [1.46, 5.66, 3.35], [0.2, 6.51, 3.79]], "N": [[2.39, 3.13, 7.77], [1.04, 4.47, 0.4], [1.88, 5.71, 2.15], [6.31, 6.13, 5.46], [5.63, 3.14, 8.8], [0.55, 0.4, 5.81], [8.83, 9.06, 3.64], [8.12, 4.21, 9.0], [6.2, 7.93, 7.33], [4.88, 1.63, 4.45], [3.43, 9.11, 5.56], [5.63, 5.46, 7.69], [2.17, 4.36, 5.83], [6.72, 8.08, 4.65], [2.23, 0.75, 7.53], [7.56, 2.19, 7.6], [3.78, 1.9, 0.14], [7.01, 2.28, 3.27], [3.57, 4.32, 3.8], [4.62, 1.55, 6.94], [1.82, 8.67, 3.89], [4.59, 3.63, 1.99], [5.44, 3.7, 6.23], [5.79, 0.46, 8.82], [3.39, 4.61, 0.09], [5.4, 1.07, 1.93]]}}, "density": {"method": "It's an input.", "g_per_cm3": 2.57}, "pressure": {"method": "The static pressure at that density, in r²SCAN+rVV10 by our DFT code.", "known_error": "It was within 1.5 GPa of VASP's in 19 films. It depends on the quench, and isn't a prediction of a deposited film's stress.", "gpa": 1.5}, "thermal_conductivity": {"method": "Calculated by the harmonic theory of Allen and Feldman, in r²SCAN+rVV10 without spin, by our plane-wave PAW DFT code. That relaxed the cell's atoms again at its volume, to 0.003 eV/Å, and found its force constants by perturbation theory, at 500 eV and the k-point (¼, ¼, ¼). They were interpolated to 4×4×4 wavevectors. The long-ranged forces of the Born charges are left out in this cell, where the filled and empty levels at that k-point, which may be a defect's, lie within 0.5 eV, and the levels there are smeared by 0.05 eV. A mode's diffusivity sums its couplings to the others by the heat flux, and we gave that sum's delta function a Gaussian's standard deviation of 2.6 meV, which is four spacings of the lower half of the modes. The modes have Bose–Einstein statistics, and the structure is frozen at every temperature. Anharmonicity, the long free paths of sound waves, any electrons' heat and a film's interfaces are left out.", "known_error": "It failed its check, and can read far too low. For 17 films of silicon nitride, silicon and carbon at room temperature, it gave a median 0.7 of the measured value, and 0.4 to 1.0 for eight in ten. It told them apart no better than one constant does. Hydrogenated silicon came out at a third of the measured value, and a bulk diamond-like carbon at under a tenth. Three carbon films read 0.8 to 1.5 at room temperature, and 0.4 to 0.9 at 100 K.", "cautions": ["Some of these results are doubtful; see the notes after them."], "at_300_k_w_per_m_k": 1.71, "along_x_y_and_z_at_300_k_w_per_m_k": [1.36, 1.7, 2.07], "by_temperature_w_per_m_k": {"100 K": 0.437, "150 K": 0.792, "200 K": 1.14, "250 K": 1.45, "300 K": 1.71, "400 K": 2.09, "500 K": 2.33, "600 K": 2.5}, "notes_on_the_results": {"cautions": ["In this cell, halving or doubling the Gaussian changes the value at 100 K by 27%."]}}, "notes_on_the_results": {"remarks": ["3 of the 6 melts ended with crystallites or stacked layers, and are left out."]}, "run_times": ["r²SCAN+rVV10 relaxation, perturbation theory and Allen–Feldman sums in our DFT code (100 atoms): 294 s on 16 vCPUs (AMD EPYC)."]}